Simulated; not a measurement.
{"formula": "Ti4AuGaC2", "space_group": "P-6m2", "property": "relaxed structure and formation energy", "method": {"name": "r²SCAN", "program": "dft", "known_error": "On alloys and other crystals with few anions or none in our tests, it missed measured formation enthalpies by 0.05 eV per atom and volumes by 1.5% on average. Its competing phases and elements may have used any of our builds. Put on one zero, their energies agreed within 0.13 meV per atom in nine of ten, but about one magnetic run in fifty ended in another state."}, "notes": ["A learned potential took the relaxation's first steps, and DFT finished it. No distortion of lower symmetry was looked for, except any that an order of spins or orbitals brings, so the crystal may be unstable against one.", "The values with spin–orbit coupling rest on a further run, with no atom moved and the spins started along c. All the others leave it out.", "The hull is built from a list of measured and predicted phases of these elements, in the same method. Most of those were relaxed by a learned potential and then loosely by DFT, which in a few left the potential's cell as it was.", "In our tests the cohesive energies of 22 transition metals missed by 0.4 eV per atom on average, and a compound carries its elements' errors in proportion.", "The states at the Fermi level are averaged over about 0.1 eV.", "A label such as Ti1 counts that element's sites, in the structure's order.", "Our list of phases has no other structure of this formula, so none was compared."], "caution": "Some of these results are doubtful; see the notes after them.", "structure": {"cell": {"a": 3.065, "c": 13.496}, "sites": [["Ti", "2g", 0, 0, 0.3376], ["Ti", "2h", "1/3", "2/3", 0.1666], ["Au", "1a", 0, 0, 0], ["Ga", "1d", "1/3", "2/3", 0.5], ["C", "2i", "2/3", "1/3", 0.2525]], "relaxed_in": "r²SCAN", "before_relaxation": {"source": "a calculated one from the Open Quantum Materials Database", "space_group": "P-6m2", "cell": {"a": 3.071, "c": 13.605}, "sites": [["Ti", "2g", 0, 0, 0.3371], ["Ti", "2h", "1/3", "2/3", 0.1666], ["Au", "1a", 0, 0, 0], ["Ga", "1d", "1/3", "2/3", 0.5], ["C", "2i", "2/3", "1/3", 0.2521]]}}, "values": {"formation_energy_eV_per_atom": -0.789, "energy_above_hull_meV_per_atom": 27, "cohesive_energy_eV_per_atom": 5.82, "band_gap_eV": 0.0, "states_at_fermi_level_per_eV_per_atom": 0.58, "unenhanced_sommerfeld_coefficient_mJ_per_K2_per_mol_of_atoms": 1.36, "density_g_per_cm3": 7.29, "volume_Å3_per_atom": 13.72, "magnetic_order": "ferromagnetic", "kind_of_order_is_decided_in_this_method": false, "net_moment_μB_per_formula_unit": 0.38, "formation_energy_with_spin_orbit_eV_per_atom": -0.796, "band_gap_with_spin_orbit_eV": 0.0, "states_at_fermi_level_with_spin_orbit_per_eV_per_atom": 0.68, "dimensions_of_bonding": 3, "is_polar": false, "nearest_neighbours_Å": {"Ti–C": 2.11, "Ti–Ga": 2.82, "Ti–Au": 2.86}, "neighbours": {"Ti1": "3 C at 2.11 Å, 3 Ga at 2.82 Å and 9 Ti (3 at 2.91 and 6 at 3.06 Å)", "Ti2": "3 C at 2.12 Å, 3 Au at 2.86 Å and 9 Ti (3 at 2.91 and 6 at 3.06 Å)", "Au": "6 Ti at 2.86 Å and 6 Au at 3.06 Å [anticuboctahedron]", "Ga": "6 Ti at 2.82 Å and 6 Ga at 3.06 Å [anticuboctahedron]", "C": "6 Ti (3 at 2.11 and 3 at 2.12 Å) [CTi₆ octahedron, angles 87 to 93°]"}, "lowest_mixture_of_other_formulas": [{"formula": "Ti3GaC2", "space_group": "P6_3/mmc", "share_of_atoms": 0.5, "formation_energy_eV_per_atom": -0.925, "structure_is_by_analogy": true}, {"formula": "Ti3AuC", "space_group": "Pm-3m", "share_of_atoms": 0.208, "formation_energy_eV_per_atom": -0.721, "structure_is_from": "Alexandria"}, {"formula": "Ti2GaC", "space_group": "P6_3/mmc", "share_of_atoms": 0.167, "formation_energy_eV_per_atom": -0.852, "structure_is_from": "the Materials Project"}, {"formula": "TiAu2", "space_group": "Cmcm", "share_of_atoms": 0.125, "formation_energy_eV_per_atom": -0.489, "structure_is_from": "our own calculations"}], "energy_above_that_mixture_meV_per_atom": 27}, "notes_on_the_results": {"notes": ["Through its 3 C, each Ti shares edges with 3 Ti, and corners with 9 Ti (Ti–C–Ti 93 to 180°). That count leaves out Au and Ga.", "The formation energy is relative to ω-Ti (lower in r²SCAN than its usual form), fcc Au, α-Ga and graphite.", "The magnetic order is undecided, since the lowest states are too close to rank with confidence. DFT often gives a metal weak moments that the real one lacks, so this one's may not be real."]}, "run_times": {"relaxation_and_ground_state": ["The learned potential PET-MAD, first guess at the structure, which DFT may not use (8 atoms): 19 s on 4 vCPUs (AMD EPYC).", "r²SCAN single point, 9 runs: from 8 s (8 atoms, 432 k-points, light settings) to 32 s (16 atoms, 288 k-points, spin-polarised, light settings) on 4 vCPUs (AMD EPYC), summing to 2.4 min.", "r²SCAN single point, 2 runs (16 atoms, spin-polarised, light settings): 16 s (216 k-points) and 29 s (288 k-points) on 16 vCPUs (AMD EPYC).", "r²SCAN relaxation (8 atoms, 432 k-points, spin-polarised, 4 steps): 15 s on 16 vCPUs (Intel Xeon).", "r²SCAN single point with band energies (8 atoms, 1,024 k-points, bands at 164 k-points, spin-polarised): 21 s on 16 vCPUs (Intel Xeon).", "r²SCAN single point with density of states (8 atoms, 300 k-points, 2,400-point k-mesh for the density of states, spin-polarised): 21 s on 16 vCPUs (Intel Xeon).", "r²SCAN+SOC single point with density of states (8 atoms, 300 k-points, 2,400-point k-mesh for the density of states): 40 s on 16 vCPUs (Intel Xeon).", "Together these used 49 vCPU-minutes."]}}